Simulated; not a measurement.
{"formula": "Ta2Fe3Ir", "space_group": "P6_3/mmc", "property": "magnetocrystalline anisotropy and orbital moments", "method": {"name": "r²SCAN with spin–orbit coupling, in the projected form, by second variation, summed by tetrahedra, without the spins' canting", "program": "dft", "known_error": "On 20 ferromagnetic metals in our tests, given their measured structures and orders, it had the measured easy direction for 16 and the anisotropy constant within a factor of two for 10, but another order can reverse its sign. r²SCAN has no unique form for spins that can tilt. On 60 random magnets with small cells, in the DFT code but with smearing, older PAW data and coarser k-meshes, the spin–orbit part in its multicollinear form, which we trust less, differed from the projected form's by a median of 21%, and had the other sign for 6."}, "notes": ["With so heavy an element, second variation can be a third off a self-consistent result.", "The anisotropy is for 0 K, and includes the dipolar energy. We haven't tested the orbital moments against measurements.", "The remaining notes are on the crystal's structure and ground state.", "r²SCAN puts the magnetic metals Cr, Fe and Co too low in energy beside many of their compounds, so one that has been made can seem unstable, most of all where that element is among its competing phases.", "r²SCAN can give a metal moments that are too large, or that the real one lacks, and can choose the wrong order."], "values": {"anisotropy_constant_MJ_per_m3": -9.85, "anisotropy_energy_meV_per_magnetic_atom": -1.7, "easy_plane_at_right_angles_to": "c", "direction_is_clear_of_the_k_point_error": true, "orbital_moments_μB": {"spins along c": {"Ta": -0.021, "Fe": 0.087}, "spins along a": {"Ta": -0.007, "Fe": 0.114}}}, "structure": {"cell": {"a": 4.898, "c": 8.146}, "sites": [["Ta", "4f", "1/3", "2/3", 0.0579], ["Fe", "6h", 0.8265, 0.653, 0.25], ["Ir", "2a", 0, 0, 0]], "relaxed_in": "r²SCAN", "starting_structure": "a calculated one from the Alexandria database"}, "ground_state": {"method": "r²SCAN", "program": "dft", "energy_above_hull_meV_per_atom": 51, "magnetic_order": "antiferromagnetic"}, "notes_on_the_results": {"notes": ["In the calculated order, spins are parallel out to 4.24 Å, and opposed in all of the Fe–Fe pairs at 4.33 Å and in none at 4.90 Å. The real crystal's pattern can be another.", "Spin–orbit coupling is added to the collinear state by second variation. In r²SCAN the spin moments within atomic spheres are Fe ±2.64 μB.", "The spins lie in the plane at right angles to c. Along c they cost 1.73 meV per magnetic atom more, so K = −9.85 MJ/m³, to within about 0.82 from the k-points and how they are summed.", "In meV per magnetic atom, the energy along a less that along c is made of −1.31 from spin–orbit coupling in second variation with smearing, −0.29 from removing the smearing and −0.14 from the dipolar fields between the atoms (without a sample's shape). Half the change in each element's spin–orbit energy is Ta −0.28, Fe +0.03, Ir −1.02. That splits what two elements cause together equally between them, and would add up to the first part if second order were exact.", "Orbital moments are means over a site's atoms, projected on orthogonalised (Löwdin) atomic orbitals, in second variation, and positive where parallel to the atom's spin.", "The dipolar part is summed over the spin density of the run without spin–orbit coupling. It leaves out each atom's field on itself, taking an atom to be all the points that lie nearest to it. With touching spheres as the atoms, it would be −0.13 meV per magnetic atom, in place of −0.14.", "In its projected form, r²SCAN sees the spin density only along the direction that is being tested, so a tilt of the spins away from that direction has no exchange field. Symmetry lets the spins cant when they lie along some of these directions. The projected form leaves out the energy of that canting, which can exceed the whole anisotropy, and reverse its sign.", "The finest k-mesh has 8,640 points. The directions' energies are summed on it by tetrahedra, which have no smearing but converge more slowly with the k-mesh. The density, the spin and orbital moments and the elements' shares have a Gaussian smearing of 0.1 eV. The PAW data and the cutoff, of 627 eV, are the defaults of the DFT code."]}, "run_times": {"this_property": ["r²SCAN single point (12 atoms, 320 k-points, spin-polarised): 30 s on 8 vCPUs (Intel Xeon).", "NumPy and SciPy, dipolar sum over the spin density: 6 s on 8 vCPUs (Intel Xeon).", "r²SCAN single point with force-theorem magnetic anisotropy, continued from the converged state, 2 runs (12 atoms, 320 k-points, spin-polarised): 6.3 min (2,560-point k-mesh for the non-self-consistent bands) and 12 min (8,640-point k-mesh for the non-self-consistent bands) on 8 vCPUs (Intel Xeon).", "Together these used 2.5 vCPU-hours."]}}